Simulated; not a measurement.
{"material": "amorphous Si₅₅Li₃₃Y₁₂ oxide", "nominal_atomic_percent": {"Li": 13.5, "O": 59.1, "Si": 22.49, "Y": 4.91}, "how_its_cells_were_made": "The learned potential PET-MAD-S 1.6 cooled 6 melts of about 98 atoms (starting temperature 3900 to 4300 K) at 110 to 120 K/ps, with its pressure corrected to DFT's, to 45% of their starting temperature, and then to 300 K in a few ps. VASP, in r²SCAN+rVV10 without spin, then relaxed each glass's atoms and volume at 0 K. Springs kept the hot anions from pairing. So fast a quench leaves more disorder than a real glass has, and the composition may really crystallise or unmix.", "cell": "Number 2 of 6. One cell's values scatter about the glass's.", "atoms_in_the_cell": {"Li": 13, "O": 58, "Si": 22, "Y": 5}, "structure": {"method": "A learned potential's quench, last relaxed in r²SCAN+rVV10 by our DFT code.", "cubic_cell_side_angstrom": 11.055, "positions_angstrom": {"Li": [[4.03, 9.33, 1.54], [0.31, 2.5, 9.4], [9.18, 5.19, 10.07], [1.36, 4.76, 10.51], [5.96, 1.07, 4.08], [10.85, 1.15, 1.55], [9.1, 8.17, 10.45], [3.25, 10.69, 9.97], [3.19, 10.54, 4.86], [1.6, 8.47, 6.16], [2.29, 5.53, 7.37], [3.58, 2.22, 5.22], [5.72, 2.28, 10.87]], "O": [[0.15, 1.5, 3.38], [8.57, 4.92, 1.77], [10.91, 4.04, 2.73], [8.65, 8.59, 1.17], [0.37, 3.26, 5.23], [1.76, 6.38, 2.99], [4.83, 6.46, 10.39], [1.44, 10.56, 6.13], [5.85, 10.17, 7.3], [5.54, 1.71, 7.83], [0.04, 10.47, 8.45], [9.31, 9.31, 3.62], [10.55, 7.29, 2.48], [9.56, 2.61, 1.0], [2.48, 10.59, 3.12], [8.44, 3.44, 9.73], [2.55, 0.47, 8.41], [7.29, 9.35, 5.26], [0.51, 1.71, 7.42], [5.72, 8.81, 0.52], [3.91, 7.52, 4.03], [7.25, 10.88, 3.03], [2.76, 7.04, 6.42], [7.43, 1.33, 0.02], [8.79, 9.96, 9.92], [7.45, 8.02, 7.54], [5.28, 7.89, 6.15], [9.9, 1.27, 9.9], [8.41, 5.47, 7.49], [2.07, 3.02, 10.31], [2.27, 3.18, 3.56], [3.8, 2.92, 1.42], [0.87, 8.39, 4.49], [10.7, 4.83, 0.13], [9.2, 0.24, 5.05], [7.0, 0.97, 5.81], [6.42, 3.69, 5.95], [4.61, 5.43, 5.34], [0.26, 10.35, 1.82], [4.04, 1.34, 10.55], [0.5, 4.34, 7.51], [6.09, 5.78, 8.26], [8.74, 0.33, 7.68], [3.93, 5.17, 2.65], [8.05, 7.07, 3.25], [3.47, 4.95, 8.65], [3.86, 7.42, 1.5], [2.67, 2.98, 6.62], [8.9, 2.68, 6.52], [10.79, 6.05, 4.82], [5.45, 3.78, 9.66], [4.53, 0.63, 5.49], [8.19, 6.74, 9.76], [1.77, 1.23, 1.11], [2.7, 9.93, 0.5], [6.71, 4.91, 3.64], [6.32, 6.3, 1.43], [4.8, 3.15, 3.94]], "Si": [[7.41, 5.79, 2.49], [1.83, 10.66, 1.61], [8.12, 10.27, 4.23], [5.67, 4.36, 4.76], [7.56, 6.59, 8.32], [9.62, 10.95, 9.0], [9.98, 4.18, 1.39], [3.65, 3.62, 2.85], [5.28, 7.27, 0.65], [1.09, 3.07, 6.71], [8.73, 2.19, 10.68], [1.22, 0.2, 7.58], [0.47, 7.02, 3.78], [8.57, 1.14, 6.29], [9.15, 8.06, 2.56], [4.09, 6.96, 5.57], [0.65, 2.96, 3.65], [6.47, 8.85, 6.57], [3.31, 6.65, 2.82], [5.63, 0.6, 6.66], [4.89, 5.28, 9.29], [2.88, 2.09, 0.32]], "Y": [[3.63, 2.56, 8.62], [7.39, 10.23, 0.66], [9.83, 4.73, 6.09], [7.07, 3.54, 7.97], [0.31, 10.44, 4.05]]}}, "density": {"method": "The volume that VASP's r²SCAN+rVV10 gave after the learned potential's quench.", "known_error": "It was 4% from the measured density (root mean square) in 45 oxide glasses and dense films.", "g_per_cm3": 2.56}, "thermal_conductivity": {"method": "Calculated by the harmonic theory of Allen and Feldman, in r²SCAN+rVV10 without spin, by our plane-wave PAW DFT code. That relaxed the cell's atoms again at its volume, to 0.003 eV/Å, and found its force constants by perturbation theory, at 500 eV and Γ. They were interpolated to 4×4×4 wavevectors, with the long-ranged forces of the Born charges. A mode's diffusivity sums its couplings to the others by the heat flux, and we gave that sum's delta function a Gaussian's standard deviation of 1.4 meV, which is four spacings of the lower half of the modes. The modes have Bose–Einstein statistics, and the structure is frozen at every temperature. Anharmonicity, the long free paths of sound waves, any electrons' heat and a film's interfaces are left out.", "known_error": "It usually reads low, and it failed its check on films. For about 55 bulk oxide glasses at room temperature, it gave a median 0.8 of the measured value, and 0.65 to 1.1 for eight in ten. About a quarter of those were measured as diffusivities, which we multiplied by our own heat capacities. For 19 oxide and nitride films the median was 0.8 too, but that range was 0.5 to 1.6, and it predicted the changes between one laboratory's films no better than assuming none. In–Zn and In–Ga–Zn oxides read 0.45 to 0.75, and no oxide of Hf or Zr could be checked. Other temperatures are nearly unchecked, and the cold values can be much lower still, as Si₃N₄'s was at 100 K.", "at_300_k_w_per_m_k": 0.814, "along_x_y_and_z_at_300_k_w_per_m_k": [0.808, 0.799, 0.835], "by_temperature_w_per_m_k": {"100 K": 0.409, "150 K": 0.567, "200 K": 0.677, "250 K": 0.756, "300 K": 0.814, "400 K": 0.892, "500 K": 0.94, "600 K": 0.971}}, "dielectric_response": {"method": "Perturbation theory in r²SCAN+rVV10 by our DFT code, on a shifted 2×2×2 mesh, with the ions' part from the harmonic modes at Γ. One soft mode can dominate that part in a cell.", "known_error": "These weren't themselves checked against measurements. In 356 oxide cells both constants were a median 2% above those of a method in VASP, whose static constant erred by about 25% against measured oxides. That one was 1.6 to 1.8 times too high for five of nine films with much La or Zr, and only 0.4 to 0.6 of the four highest measured constants, those of Nb₂O₅, SrTa₂O₆, LaLuO₃ and a bismuth borate.", "electronic_dielectric_constant": 2.39, "static_dielectric_constant": 6.25, "mean_born_charges_e": {"Li": 1.03, "O": -1.71, "Si": 3.12, "Y": 3.47}}, "run_times": ["r²SCAN+rVV10 relaxation, perturbation theory with a field and Allen–Feldman sums in our DFT code (98 atoms): 390 s on 16 vCPUs (AMD EPYC)."]}